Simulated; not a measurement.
{"formula": "AgPtF4", "space_group": "I4/mcm", "property": "magnetic ground state among collinear orders", "method": {"name": "r²SCAN", "program": "dft", "known_error": "On insulators without a U in our tests, it told rightly whether a magnet has a net moment or is an antiferromagnet in 124 of 135, missed measured ordered moments by 0.4 μB on average, and gave an order to 9 of 22 that really have none. Its competing phases and elements may have used any of our builds. Put on one zero, their energies agreed within 0.13 meV per atom in nine of ten, but about one magnetic run in fifty ended in another state."}, "notes": ["The moments are spins alone, and a site's is that within a sphere whose radius is about 0.4 of its atom's shortest bond.", "The values with spin–orbit coupling rest on a further run, with no atom moved and the spins started along c. All the others leave it out.", "The ground state's two gaps alone don't show whether spin–orbit coupling has inverted the bands.", "The magnetic orders were compared without spin–orbit coupling, which is strong on Pt, and can change which is lowest."], "caution": "Some of these results are doubtful; see the notes after them.", "structure": {"cell": {"a": 5.513, "c": 11.116}, "sites": [["Ag", "4a", 0, 0, 0.25], ["Pt", "4d", 0, 0.5, 0], ["F", "16l", 0.1873, 0.6873, 0.1174]], "relaxed_in": "r²SCAN", "starting_structure": "a calculated one from the Open Quantum Materials Database"}, "values": {"magnetic_order": "antiferromagnetic", "kind_of_order_is_decided_in_this_method": true, "net_moment_μB_per_formula_unit": 0.0, "site_moments_μB": {"Pt": [0.47, -0.47], "F": [0.05, -0.05]}, "with_spin_orbit": {"sizes_of_spin_moments_μB": {"Pt": 0.43}}, "without_it_on_the_same_k_points": {"sizes_of_spin_moments_μB": {"Pt": 0.47}}, "list_of_orders": [{"order": "the ground state's order (spins opposed in none of the Pt–Pt pairs at 3.90 Å, none at 5.51 Å and all at 5.56 Å)", "energy_meV_per_magnetic_atom": -1.5}, {"order": "parallel spins", "energy_meV_per_magnetic_atom": 0}, {"order": "spins opposed in half of the Pt–Pt pairs at 3.90 Å, all at 5.51 Å and none at 5.56 Å", "energy_meV_per_magnetic_atom": 5.8}, {"order": "spins opposed in half of the Pt–Pt pairs at 3.90 Å, all at 5.51 Å and all at 5.56 Å", "energy_meV_per_magnetic_atom": 6.0}, {"order": "spins opposed in all of the Pt–Pt pairs at 3.90 Å, none at 5.51 Å and all at 5.56 Å", "energy_meV_per_magnetic_atom": 11.2}]}, "ground_state": {"method": "r²SCAN", "program": "dft", "energy_above_hull_meV_per_atom": 89}, "notes_on_the_results": {"notes": ["By their coarse meshes of k-points, the list's energies can be several meV off.", "Spins are parallel out to 5.51 Å, and opposed in all of the Pt–Pt pairs at 5.56 Å and in all at 6.79 Å. The spins form alternating (001) layers, 5.6 Å apart.", "This is the lowest state found from 11 collinear starts. The list's distances and energies, per Pt, are from rougher runs with fewer k-points, on the structure relaxed from parallel spins. With the full k-points, and relaxed only where that promised a gain, this state lies 1.5 meV per Pt below parallel spins. Relaxing this order promised next to no gain, so its structure is the one to which the parallel start relaxed. The list leaves out further states, from +13.0 up.", "Without a U, the gap in r²SCAN of a compound with moments on an open d shell can be several times too narrow."]}}